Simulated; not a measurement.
{"formula": "Hf4FeIr3", "space_group": "I4/mmm", "property": "pair of antisites", "of": {"defect": "Fe and Ir on each other's sites", "charge": 0}, "method": {"name": "r²SCAN supercell, relaxed in a fixed cell", "program": "dft", "known_error": "It wasn't checked against measurement; in our tests larger cells changed it by up to 0.52 eV, and may change it by more where the two atoms aren't neighbours or leave their sites."}, "notes": ["Two nearby atoms of unlike elements, from among Fe, Hf and Ir, were exchanged in a ferromagnetic supercell of 48 atoms that repeats every 9.7 Å, and all atoms were relaxed in the fixed cell.", "An element's sites are numbered in the order in which the structure lists them.", "The values leave out spin–orbit coupling.", "The remaining notes are on the crystal's structure and ground state.", "r²SCAN puts the magnetic metals Cr, Fe and Co too low in energy beside many of their compounds, so one that has been made can seem unstable, most of all where that element is among its competing phases.", "r²SCAN can give a metal moments that are too large, or that the real one lacks, and can choose the wrong order."], "caution": "The crystal's structure or ground state is in some doubt; see the notes after the results.", "values": {"energy_to_exchange_two_nearby_atoms_eV": 0.01}, "structure": {"cell": {"a": 4.623, "c": 12.8}, "sites": [["Hf", "8g", 0, 0.5, 0.1237], ["Fe", "2a", 0, 0, 0], ["Ir", "2b", 0, 0, 0.5], ["Ir", "4e", 0, 0, 0.247]], "relaxed_in": "r²SCAN", "starting_structure": "a calculated one from the Alexandria database"}, "ground_state": {"method": "r²SCAN", "program": "dft", "energy_above_hull_meV_per_atom": 46, "magnetic_order": "ferromagnetic", "kind_of_order_is_decided_in_this_method": false}, "notes_on_the_results": {"notes": ["The cheapest pair is Fe–Ir2 (3.16 Å), whose exchange takes 0.01 eV.", "The mean distance to the atoms that were nearest to each site goes from 2.80 to 2.84 Å with Ir on Fe's site (8 Hf) and from 2.82 to 2.80 Å with Fe on Ir2's site (8 Hf).", "The exchanged atoms' moments: Fe +2.0 μB, against +2.0 on its own site. Each is counted in a sphere whose size follows the atom's shortest bond, so part of a change can come from that. It changes the crystal's net moment by +0.69 μB.", "A learned potential (PET-OMat) gave DFT its first guesses, and found no other low minimum by pushing the atoms around this pair, leaving aside any in which it goes back. Also relaxed: Fe–Ir1 (3.27 Å), 0.28 eV higher. That comparison is only on the relaxation's coarser k-points. Further pairs were relaxed only with that potential, which puts Fe–Hf (2.80 Å), Hf–Ir2 (2.84 Å), Hf–Ir2 (2.80 Å) and Hf–Ir1 (2.80 Å) higher, though it can misrank them.", "The remaining notes are on the crystal's structure and ground state.", "The magnetic order is undecided, since the lowest states are too close to rank with confidence."]}, "run_times": {"this_property": ["The learned potential PET-OMat, relaxations of a supercell with an antisite pair (48 atoms, 6 defect positions): 32 s on 16 vCPUs (AMD EPYC).", "r²SCAN relaxation in a fixed cell, 3 runs (48 atoms, 3×3×3 k-mesh, spin-polarised): from 2.8 min (4 steps) to 4.9 min (5 steps) on 16 vCPUs, summing to 11 min.", "r²SCAN single point, 7 runs (spin-polarised): from 88 s (8 atoms, 1,080 k-points) to 5.0 min (48 atoms, 3×3×3 k-mesh) on 16 vCPUs, summing to 17 min.", "r²SCAN single point (8 atoms, 162 k-points, spin-polarised): 29 s on 4 vCPUs (AMD EPYC).", "r²SCAN single point (48 atoms, 180 k-points, spin-polarised): 18 min on 32 vCPUs (Intel Xeon).", "Together these used 17 vCPU-hours.", "Its runs, timed or not, include those on the perfect crystal."]}}